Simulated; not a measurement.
{"formula": "BaY2CoO5", "space_group": "Pnma", "property": "relaxed structure and formation energy", "method": {"name": "r²SCAN+U (U = 2.3 eV on Co)", "program": "dft", "known_error": "On oxides and halides with a U in our tests, it missed measured formation enthalpies by 0.03 eV per atom and volumes by 1% on average. Its competing phases and elements may have used one too. Put on one zero, their energies agreed within 0.13 meV per atom in nine of ten, but about one magnetic run in fifty ended in another state."}, "notes": ["The hull is built from a list of measured and predicted phases of these elements, in the same method. Most of those were relaxed by a learned potential and then loosely by DFT, which in a few left the potential's cell as it was.", "The energies of the metals with a U, and of O₂, F₂ and Cl₂, each have a shift that is fitted to measured formation enthalpies.", "A label such as Y1 counts that element's sites, in the structure's order.", "The formation energy is relative to bcc Ba, hcp Y (ferromagnetic in r²SCAN, unlike the real metal; the moments lower that metal by about 40 meV per Y atom), Co's fitted energy and O₂'s fitted energy.", "In our tests on oxides, the gap in r²SCAN with a U missed measured ones by 0.5 eV on average, and was about as often too wide as too narrow.", "r²SCAN+U can choose the wrong magnetic order, or give one to a crystal that really has none."], "caution": "Some of these results are doubtful; see the notes after them.", "structure": {"cell": {"a": 12.286, "b": 5.719, "c": 7.079}, "sites": [["Ba", "4c", 0.0991, 0.25, 0.0786], ["Y", "4c", 0.2083, 0.25, 0.6205], ["Y", "4c", 0.4256, 0.25, 0.9005], ["Co", "4c", 0.3473, 0.25, 0.3069], ["O", "4c", 0.3981, 0.25, 0.5752], ["O", "8d", 0.0653, 0.5039, 0.6672], ["O", "8d", 0.2249, 0.0017, 0.3605]], "relaxed_in": "r²SCAN+U (U = 2.3 eV on Co)", "before_relaxation": {"source": "a measured one from the Crystallography Open Database", "space_group": "Pnma", "cell": {"a": 12.287, "b": 5.713, "c": 7.067}, "sites": [["Ba", "4c", 0.0986, 0.25, 0.0748], ["Y", "4c", 0.2087, 0.25, 0.6198], ["Y", "4c", 0.4259, 0.25, 0.8988], ["Co", "4c", 0.3469, 0.25, 0.3045], ["O", "4c", 0.4, 0.25, 0.574], ["O", "8d", 0.066, 0.506, 0.668], ["O", "8d", 0.224, 0.004, 0.36]]}}, "values": {"formation_energy_eV_per_atom": -3.149, "energy_above_hull_meV_per_atom": 0, "band_gap_eV": 2.69, "gap_is_direct": true, "least_direct_gap_eV": 2.69, "density_g_per_cm3": 6.06, "volume_Å3_per_atom": 13.82, "magnetic_order": "antiferromagnetic", "kind_of_order_is_decided_in_this_method": true, "net_moment_μB_per_formula_unit": 0.0, "dimensions_of_bonding": 3, "is_polar": false, "nearest_neighbours_Å": {"Co–O": 2.0, "Y–O": 2.3, "Ba–O": 2.7}, "neighbours": {"Ba": "11 O at 2.70 to 3.28 Å and 1 Co at 3.20 Å", "Y1 and Y2": "7 O at 2.30 to 2.37 Å and 1 Co at 2.80 to 3.03 Å", "Co": "5 O (1 at 2.00, 2 at 2.03 and 2 at 2.10 Å) and 2 Y at 2.80 and 3.03 Å [CoO₅ square pyramid]", "O1": "1 Co at 2.00 Å, 2 Y at 2.33 and 2.35 Å and 3 Ba (1 at 2.70 and 2 at 2.86 Å)", "O2 and O3": "1 Co at 2.03 to 2.10 Å, 3 Y at 2.30 to 2.37 Å and 2 Ba at 2.90 to 3.28 Å"}, "shortest_distances_of_other_pairs_Å": {"Y–Y": 3.33, "Ba–Y": 3.51, "Ba–Ba": 3.92}, "lowest_mixture_of_other_formulas": [{"formula": "Ba5Y8Co4O21", "space_group": "I4/m", "share_of_atoms": 0.844, "formation_energy_eV_per_atom": -3.14, "structure_is_by_analogy": true}, {"formula": "Y2O3", "space_group": "Ia-3", "share_of_atoms": 0.111, "formation_energy_eV_per_atom": -3.96, "structure_is_from": "the Materials Project"}, {"formula": "CoO", "space_group": "P6_3mc", "share_of_atoms": 0.044, "formation_energy_eV_per_atom": -1.233, "structure_is_from": "the Materials Project"}], "energy_above_that_mixture_meV_per_atom": -2}, "measured": ["Measured at an unlisted temperature: a = 12.287 Å, b = 5.713 Å and c = 7.067 Å (Mevs and Müller-Buschbaum, Zeitschrift für anorganische und allgemeine Chemie, 1989; COD 2002136). The relaxed volume is 0.3% larger. In the measured cell, the relaxed fractional coordinates put every atom within 0.03 Å of its measured place.", "Measured: volume 13.78 Å³/atom (diffraction)."], "notes_on_the_results": {"notes": ["A learned potential took the relaxation's first steps, and DFT finished it. Its relaxation looked for no distortion of lower symmetry, except any that an order of spins or orbitals brings. A separate calculation of its harmonic phonons, in the same method, gave an imaginary mode. That may mean that the crystal would distort at 0 K, but in a metal or a magnet it can also be only an error of that calculation. These values are for the structure as given.", "Through its 11 O, Ba shares faces with 2 Ba, 6 Y and 3 Co, edges with 3 Y and 1 Co, and corners with 6 Ba and 5 Y. Through its 7 O, Y1 shares faces with 3 Ba, 1 Y and 1 Co, edges with 1 Ba, 3 Y and 2 Co, and corners with 3 Ba and 4 Y. Through its 7 O, Y2 shares faces with 3 Ba and 1 Y, edges with 2 Ba, 5 Y and 1 Co, and corners with 2 Ba and 5 Co. Through its 5 O, Co shares faces with 3 Ba and 1 Y, edges with 1 Ba and 3 Y, and corners with 5 Y.", "The CoO in the mixture lies 4 meV per atom below its usual form, which is in space group Fm-3m (COD 1533087).", "Another structure of this formula, one built by analogy with a form of BaGd₂CoO₅, in space group Immm, lies 12 meV per atom above the crystal.", "The relaxed crystal is itself among the listed phases, one from the Materials Project, and the Materials Project or the COD lists a sample in its space group.", "Occupations of the d shells' natural orbitals, out of 1 for each spin, with U = 2.3 eV on Co: Co, majority 1.00 × 2, 0.99 × 2, 0.98 and minority 0.98 × 2, 0.16, 0.12, 0.07.", "The electrons with a U may settle in several states, and this is the lowest that a search found in this cell.", "The band gap is direct, at the zone-boundary point k = (0.5, 0, 0). The valence bands are as high at Γ, to within 0.01 eV. Here k is in the reciprocal axes of the conventional cell."]}, "run_times": {"relaxation_and_ground_state": ["The learned potential PET-OMat, first guess at the structure, which DFT may not use (36 atoms): 14 s on 4 vCPUs (AMD EPYC).", "r²SCAN+U single point, 17 runs (spin-polarised): from 11 s (36 atoms, 18 k-points, light settings) to 1.7 min (36 atoms, 80 k-points) on 16 vCPUs (AMD EPYC), summing to 9.5 min.", "r²SCAN+U single point, 8 runs (36 atoms, light settings): from 19 s (18 k-points) to 56 s (18 k-points, spin-polarised) on 4 vCPUs (AMD EPYC), summing to 4.9 min.", "r²SCAN+U search for the lowest filling of the orbitals, 2 runs (36 atoms, 6 k-points, spin-polarised, light settings): 36 s to 8.0 min each on 4 vCPUs (AMD EPYC).", "r²SCAN+U relaxation (36 atoms, 24 k-points, spin-polarised, 6 steps): 33 s on 16 vCPUs (AMD EPYC).", "r²SCAN+U single point with band energies, 2 runs (36 atoms, 80 k-points, spin-polarised): 97 s (bands at 32 k-points) and 2.0 min (bands at 58 k-points) on 16 vCPUs (AMD EPYC).", "Together these used 4.6 vCPU-hours."]}}